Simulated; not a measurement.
{"formula": "Sr4Ir2Zn3", "space_group": "C2/m", "property": "Mössbauer parameters", "of": {"nucleus": "193Ir"}, "method": {"name": "r²SCAN", "program": "dft", "known_error": "These runs use's own PAW data, which differ from the ground state's."}, "notes": ["Spin–orbit coupling is left out, which can move the gradients at and beside Ir. In our tests it moved some heavy elements' by next to nothing, and Bi's in Bi₂Se₃ by over half."], "values": {"sites": {"Ir": {"isomer_shift_mm_per_s": 0.91, "quadrupole_splitting_mm_per_s": 3.41, "Vzz_1e21_V_per_m2": 21.1, "asymmetry": 0.54, "Vzz_axis": "at 70° to its shortest bond (to Zn)"}}}, "structure": {"cell": {"a": 16.437, "b": 4.127, "c": 7.544, "beta": 109.28}, "sites": [["Sr", "4i", 0.2313, 0, 0.1857], ["Sr", "4i", 0.4279, 0, 0.6337], ["Ir", "4i", 0.4096, 0, 0.0479], ["Zn", "2a", 0, 0, 0], ["Zn", "4i", 0.097, 0, 0.7654]], "relaxed_in": "r²SCAN", "starting_structure": "a calculated one from the Alexandria database"}, "ground_state": {"method": "r²SCAN", "program": "dft", "energy_above_hull_meV_per_atom": 54, "magnetic_order": "none"}, "notes_on_the_results": {"notes": ["The parameters are for atoms at rest. Velocities are for the γ ray of 73 keV. The splitting has the sign of eQVzz, for the ground level's tabulated quadrupole moment Q of +751 mb (Stone, IAEA, INDC(NDS)-0833, 2021).", "By Löwdin's projections in the DFT code, Ir's d orbitals hold 8.46 electrons, and dxy + dx²−y² − (dxz + dyz)/2 − dz² is −0.04, with z along the axis of Vzz. These counts move charge from anions to cations, so they compare only between sites with like neighbours, and to about 0.03 electron. A positive imbalance makes Vzz more positive, but uneven p orbitals, which aren't counted, often outweigh it.", "The isomer shift is against Ir metal, from the density at the nucleus by a straight line that is fitted to the measured shifts of 7 sites. So few sites make the known error itself unsure, and five of them are complex ions, which we calculated in salts of our own choice."]}, "run_times": {"this_property": ["r²SCAN single point with electric field gradients (9 atoms, 1,760 k-points): 73 s on 16 vCPUs (Intel Xeon).", "r²SCAN single point with electric field gradients on a coarser k-mesh as a check (9 atoms, 960 k-points): 3.6 min on 4 vCPUs (Intel Xeon).", "r²SCAN single point (9 atoms, 432 k-points): 21 s on 16 vCPUs (AMD EPYC).", "Together these used 39 vCPU-minutes."]}}